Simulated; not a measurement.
{"formula": "ScAu2", "space_group": "I4/mmm", "property": "relaxed structure and ground state", "method": {"name": "vdW-DF2", "program": "VASP 6.6.1", "in_general": "The crystal is relaxed with density functional theory in VASP, a plane-wave PAW code, using vdW-DF2, a nonlocal van der Waals functional, with spin. DFT starts from a learned potential's guess (PET-MAD or PET-OMat) where that lies near the starting structure, and from the starting structure too where the guess goes far. A few collinear magnetic orders are tried wherever a moment survives, and the relaxation keeps the starting symmetry unless such an order lowers it. All this is at 0 K, for perfectly ordered crystals, without zero-point energy, spin–orbit coupling or a Hubbard U. VASP gives the energies, forces and stresses, and our own optimiser moves the atoms and the cell, with the stress corrected for the finite cutoff."}, "structure": {"cell": {"a": 3.686, "c": 9.074}, "sites": [["Sc", "2a", 0, 0, 0], ["Au", "4e", 0, 0, 0.3393]], "relaxed_in": "vdW-DF2", "starting_structure": "a calculated one from the Materials Project", "before_relaxation": {"space_group": "I4/mmm", "cell": {"a": 3.544, "c": 8.777}, "sites": [["Sc", "2a", 0, 0, 0], ["Au", "4e", 0, 0, 0.3369]]}}, "values": {"volume_Å3_per_atom": 20.54, "density_g_per_cm3": 11.83, "formation_energy_eV_per_atom": -0.842, "band_gap_eV": 0.0, "magnetic_order": "none"}, "notes_on_the_results": {"notes": ["Relaxed ScAu₂: space group I4/mmm, 3 atoms in the primitive cell, 20.54 Å³ per atom, 11.83 g/cm³", "Neighbours: Sc has 10 Au (8 at 2.99 and 2 at 3.08 Å) and 4 Sc at 3.69 Å. Au has 5 Au (1 at 2.92 and 4 at 3.07 Å) and 5 Sc (4 at 2.99 and 1 at 3.08 Å).", "Formation energy: −0.842 eV per atom, from hcp Sc (space group P6_3/mmc) and fcc Au (space group Fm-3m).", "Magnetism: no moments. No lower state came from starting with parallel spins.", "Band gap (vdW-DF2): none, so it is a metal. The density of states at the Fermi level, averaged over about 0.1 eV, is 0.44 per eV per atom."]}, "run_times": {"this_calculation": ["VASP, vdW-DF2 single point, 3 runs (3 atoms, light settings): from 27 s (400 k-points) to 34 s (400 k-points, spin-polarised) on 16 vCPUs (AMD EPYC), summing to 91 s.", "The learned potential PET-OMat, finite-difference Hessian to precondition DFT's relaxation, 2 runs (3 atoms): 8 to 9 s each on 4 vCPUs (AMD EPYC).", "VASP, vdW-DF2 relaxation, 2 runs (3 atoms): 1.9 min (400 k-points, 4 steps) and 2.9 min (1,728 k-points, 3 steps) on 16 vCPUs (AMD EPYC).", "VASP, vdW-DF2 single point with band energies (3 atoms, 864 k-points, bands at 153 k-points): 51 s on 16 vCPUs (Intel Xeon).", "Together these used 1.9 vCPU-hours."]}}